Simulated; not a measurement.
{"compound": "Gd(C5Me5)2(C6H8N)", "formula": "C26H38GdN", "g_per_mol": 521.8, "ligands_with_charges_guessed_from_their_bond_lengths": {"C5Me5": "Cc1c(C)c(C)[c-](C)c1C, bound by 5 C in the start", "C6H8N": "Cc1ccc(C)[n-]1, bound by 1 C and 1 N in the start"}, "crystal": "This packing is hypothetical. The start is the measured structure of Y(C5Me5)2(C6H8N) (at 100 K, Delano et al., 2024, doi:10.1039/d4sc03786c; COD 1572199), with its Y replaced by Gd. A real crystal of the compound, if there is one, may pack or join in another way, which would probably make it less volatile. As it's used here, it's in P2_1/c and is made of molecules, with 4 C26H38GdN in a primitive cell.", "method": "Plane-wave PAW DFT in VASP 6.6.1, at 520 eV, without spin–orbit coupling. rev-vdW-DF2 relaxed the crystal, with its cell and in its starting symmetry unless a mode at Γ proved clearly unstable, and the free molecule. r²SCAN-D4, r²SCAN+rVV10 and, in all but the dearest crystals, PBE0-D4 are single points on those structures. The compound is taken to stay this crystal and to evaporate whole: melting, other crystal forms, the loss of a ligand and decomposition weren't calculated, so a value doesn't show that it can be sublimed. Each molecule is in a cube that keeps it over 9 Å from its images, with a dipole correction. The crystal's k-mesh is 2×1×1 for its energies, in a primitive cell of 9.2×15.2×16.4 Å, and repeats over at least 10.5 Å for its relaxation. PBE0's exact exchange is cut off at 7 Å in both phases. No larger or smaller molecule was tried in the vapour. Its vibrations weren't calculated, so it has no vapour pressure, and the crystal's stability is untested.", "known_errors": ["In a check against measurements, rev-vdW-DF2 met our marks for enthalpies and temperatures, but missed our mark for changes between like compounds. They're mostly halides, carbonyls, cyclopentadienyls and β-diketonates, with no amide or alkoxide. Some vibrations, single points and gases' shapes were redone after its first scores.", "On 69 measured crystals the enthalpy's mean error was 13% in rev-vdW-DF2, 13% in r²SCAN-D4, 19% in r²SCAN+rVV10 and 11% in PBE0-D4, with biases of +8%, +3%, +17% and +3%. Part of that is the measurements', as two of one compound differ by 13% on average, in the 39 that have several. In rev-vdW-DF2 the change between 92 like pairs was off by 14 kJ/mol (81% of its mean size), with the right sign in 40 of the 53 changes of 10 kJ/mol or more.", "On 29, the kelvins at which a measured pressure is reached were off by 8%, 12%, 8% and 12%, in that order of methods, and the pressures by a mean 1.0, 1.6, 1.0 and 1.7 powers of ten. For the 16 metal-organics, hypothetical packings included, log10 of the calculated pressure over the measured one averaged +1.2, +1.9, +0.1 and +2.4, and 9 M(acac)3's entropies of sublimation were 12 to 20% too high, which r²SCAN+rVV10's high enthalpies offset.", "Hypothetical packings were off by 24% in 25 enthalpies and 15% in 6 temperatures, in rev-vdW-DF2. The worst temperature, ZrBr4's, was off by -44%.", "A second DFT program, our DFT code, repeated 44 early crystals' static energies on the same structures. It differed by a mean 1.5% in r²SCAN+rVV10, but was always lower in rev-vdW-DF2: by 4 to 7% for compounds with carbon, and by up to 18% for halides.", "In small crystals, 680 eV (six tested) or finer grids (five) moved the static energies by 0.6% at most. Another 3 Å on the least vacuum and the mesh's least repeat (eleven) moved them by up to 0.3%, or 2% in SbI3. A larger cell for the vibrations moved six crystals' entropies by up to 1.6%, and their lowest optical modes by up to 7%, but in 39 whose first cell had forces of over 0.04 eV/Å it moved the entropy by up to 6%, and in 17 of those a low mode by 10 to 58%. ", "For a random 30 early molecules of over 35 atoms, a longer search of the gas's shapes, from another seed, gained at most 0.6 kJ/mol (0.3% of the static energy). "], "spin": {"net_unpaired_electrons": "0", "about": "No other spin of the crystal's own molecule was calculated. The 4f shell of Gd is held in the core, and isn't counted."}, "sublimation": [{"change": "Gd(C5Me5)2(C6H8N), crystal → Gd(C5Me5)2(C6H8N), gas", "static_energy_kJ_per_mol": {"rev-vdW-DF2": 151.4, "r²SCAN-D4": 133.2, "r²SCAN+rVV10": 157.5, "PBE0-D4": 125.0, "range": "32.5 kJ/mol, 23% of their mean size"}, "enthalpy_at_298_K_kJ_per_mol_guessed_as_2RT_less": {"rev-vdW-DF2": 146.5, "r²SCAN-D4": 128.2, "r²SCAN+rVV10": 152.5, "PBE0-D4": 120.1, "range": "32.4 kJ/mol, 24% of their mean size"}}], "parts_of_the_first_static_energy_kJ_per_mol": {"parting_the_rigid_molecules_in_rev-vdW-DF2": 158.2, "their_relaxing_in_the_gas_in_rev-vdW-DF2": -6.8, "the_D4_term_of_r²SCAN-D4": 91.5, "the_D4_term_of_PBE0-D4": 145.4}, "in_rev-vdW-DF2": {"mean_bonds_Å": {"relaxed_crystal": {"Gd–N": 2.319, "Gd–C": 2.683}, "gas": {"Gd–N": 2.307, "Gd–C": 2.688}}, "crystal": {"density_g_per_cm3": 1.529, "short_contacts_between_molecules_Å": {"C···H": 2.51, "H···H": 2.15, "C···C": 3.42}, "space_group": "P2_1/c", "hall_symbol": "-P 2ybc", "cell_Å_and_degrees": [9.224, 15.171, 16.379, 90.0, 98.418, 90.0], "fractional_sites": "Gd 0.7494 0.4078 0.2472; N 0.5604 0.3825 0.3233; C 0.4366 0.3518 0.4296; C 0.4686 0.4166 0.3742; C 0.5146 0.2748 0.4131; C 0.4186 0.5105 0.3673; C 0.1351 0.3640 0.2567; C 0.0481 0.5685 0.2217; C 0.0061 0.3088 0.4188; C 0.8196 0.6221 0.3400; C 0.8064 0.4632 0.4684; C 0.7502 0.2351 0.0944; C 0.4308 0.2992 0.1315; C 0.9254 0.4007 0.0539; C 0.4324 0.5104 0.1294; C 0.7293 0.5745 0.0781; C 0.0346 0.4193 0.3000; C 0.9871 0.5072 0.2800; C 0.9710 0.3921 0.3705; C 0.8912 0.5335 0.3372; C 0.8833 0.4628 0.3939; C 0.6981 0.3281 0.1014; C 0.5576 0.3569 0.1181; C 0.7821 0.4042 0.0870; C 0.5574 0.4510 0.1168; C 0.6955 0.4805 0.0972; C 0.5897 0.2956 0.3478; C 0.6823 0.2354 0.3042; H 0.3634 0.3591 0.4757; H 0.5166 0.2115 0.4447; H 0.4545 0.5422 0.3130; H 0.2980 0.5154 0.3605; H 0.4624 0.5494 0.4225; H 0.0862 0.2994 0.2366; H 0.1623 0.3971 0.2012; H 0.2390 0.3498 0.2973; H 0.0834 0.5340 0.1688; H 0.9691 0.6198 0.1972; H 0.1457 0.6026 0.2543; H 0.9086 0.2793 0.4398; H 0.0565 0.2588 0.3830; H 0.0857 0.3220 0.4749; H 0.7871 0.6505 0.2779; H 0.7203 0.6185 0.3699; H 0.8934 0.6708 0.3753; H 0.7427 0.5241 0.4720; H 0.7296 0.4077 0.4688; H 0.8862 0.4596 0.5257; H 0.8585 0.2231 0.1316; H 0.6732 0.1867 0.1137; H 0.7608 0.2189 0.0299; H 0.4523 0.2300 0.1168; H 0.4062 0.3019 0.1954; H 0.3298 0.3188 0.0906; H 0.9893 0.4617 0.0656; H 0.9950 0.3455 0.0802; H 0.9068 0.3905 0.9862; H 0.3545 0.4772 0.1642; H 0.4716 0.5704 0.1639; H 0.3715 0.5331 0.0698; H 0.7128 0.6209 0.1280; H 0.8425 0.5824 0.0656; H 0.6554 0.5973 0.0229; H 0.6304 0.2148 0.2421; H 0.7954 0.2601 0.2985; H 0.7069 0.1752 0.3411"}, "gas": {"Gd(C5Me5)2(C6H8N)": {"search": "The learned potential OrbMol-v2 relaxed 32 shaken starts, with any groups turned, and no other isomer tried. DFT relaxed the shape that it has in the crystal's start, and the potential's lowest. They ended within 0.3 kJ/mol. One ring was then turned halfway to its next atom and it was relaxed again, which gained under 0.3 kJ/mol, if anything.", "ligand_atoms_at_bonding_distance": "Gd has 11 C and 1 N", "dipole_D": 3.32, "structure_Å": "Gd -0.141 -0.100 -0.067; N 0.309 1.879 1.030; C 0.872 3.218 2.769; C 1.281 2.708 1.539; C -0.404 2.665 3.046; C 2.562 2.956 0.808; C -1.294 -3.486 0.849; C 1.239 -3.461 -1.106; C -0.600 -1.570 3.313; C 3.305 -1.308 -0.032; C 2.192 -0.232 2.786; C -3.518 -0.023 -1.537; C -1.939 2.817 -1.393; C -1.618 -2.108 -2.878; C 0.963 2.348 -2.521; C 1.209 -0.649 -3.495; C -0.102 -2.577 0.946; C 0.995 -2.521 0.037; C 0.192 -1.707 2.044; C 1.954 -1.594 0.561; C 1.466 -1.109 1.812; C -2.078 0.236 -1.877; C -1.389 1.488 -1.824; C -1.197 -0.733 -2.449; C -0.075 1.282 -2.331; C 0.048 -0.087 -2.725; C -0.726 1.850 1.963; C -2.012 1.119 1.712; H 1.437 3.906 3.396; H -1.037 2.858 3.911; H 2.994 2.023 0.405; H 2.432 3.643 -0.047; H 3.308 3.404 1.481; H -2.220 -3.004 1.207; H -1.472 -3.819 -0.184; H -1.158 -4.395 1.461; H 0.305 -3.826 -1.556; H 1.843 -3.005 -1.904; H 1.796 -4.350 -0.757; H -0.568 -0.542 3.708; H -1.655 -1.853 3.177; H -0.191 -2.231 4.099; H 3.298 -1.377 -1.131; H 3.671 -0.305 0.238; H 4.062 -2.030 0.327; H 3.023 0.309 2.312; H 1.530 0.521 3.242; H 2.622 -0.838 3.605; H -3.659 -0.986 -1.016; H -3.943 0.764 -0.897; H -4.141 -0.068 -2.448; H -2.982 2.738 -1.054; H -1.349 3.266 -0.575; H -1.931 3.533 -2.233; H -0.760 -2.732 -3.161; H -2.178 -2.646 -2.095; H -2.284 -2.054 -3.758; H 0.824 3.174 -1.809; H 1.987 1.964 -2.391; H 0.912 2.776 -3.540; H 2.182 -0.378 -3.053; H 1.167 -1.744 -3.563; H 1.216 -0.259 -4.529; H -2.591 1.519 0.863; H -1.924 0.005 1.566; H -2.649 1.184 2.605"}}}, "run_times": ["r²SCAN single point on a molecule, to choose its spin, in VASP (66 atoms): 114 s on 16 vCPUs (AMD EPYC).", "rev-vdW-DF2 relaxation of a crystal and its cell in VASP (264 atoms): 2,240 s on 32 vCPUs (AMD EPYC).", "single points on a crystal, up to r²SCAN+rVV10, in VASP (264 atoms): 719 s on 32 vCPUs (AMD EPYC).", "single points on a crystal, up to PBE0, in VASP (264 atoms): 2,820 s on 32 vCPUs (Intel Xeon).", "rev-vdW-DF2 single point on a molecule in its crystal's shape, in VASP (66 atoms): 157 s on 16 vCPUs (AMD EPYC).", "a search of a molecule's shapes, with the learned potential OrbMol-v2 (66 atoms): 428 s on 8 vCPUs (AMD EPYC).", "rev-vdW-DF2 relaxation of a molecule in VASP, 3 runs (66 atoms): 1,687 to 3,543 s each on 16 vCPUs (AMD EPYC).", "single points on a molecule, up to r²SCAN+rVV10, in VASP (66 atoms): 698 s on 16 vCPUs (AMD EPYC).", "single points on a molecule, up to PBE0, in VASP (66 atoms): 533 s on 16 vCPUs (AMD EPYC)."]}